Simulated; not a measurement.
{"formula": "Mn4CoGaN2", "space_group": "P-6m2", "property": "plasma frequency and Fermi velocity", "method": {"name": "r²SCAN", "program": "The DFT code and BoltzTraP2 26.3.1", "known_error": "In our tests on 28 metals, its plasma frequencies missed the measured ones by 13% in the median and were mostly too high, most of all in the magnets Fe and FeSn, at 1.7 and 2.6 times the measured."}, "notes": ["BoltzTraP2 interpolated the bands from 1320 irreducible k-points. The sums over the Fermi surface are at 300 K, without spin–orbit coupling, averaged over magnetic domains. The plasma frequency is Drude's, unscreened. All electrons are taken to have one mean free path λ, which isn't calculated. Correlations that make electrons heavier are left out.", "These are the figures of the magnetic order that is given, and can change much with that order.", "The remaining notes are on the crystal's structure and ground state.", "r²SCAN can give a metal moments that are too large, or that the real one lacks, and can choose the wrong order.", "r²SCAN's large moments on Mn made several metals' volumes over 5% too large in our tests."], "caution": "The crystal's structure or ground state is in some doubt; see the notes after the results.", "values": {"plasma_frequency_eV": 2.37, "rms_fermi_velocity_1e5_m_per_s": 2.34, "resistivity_times_mean_free_path_1e-16_ohm_m2": 22.1, "lowest_plasma_frequency_eV": 1.68, "highest_plasma_frequency_eV": 2.65, "resistivity_times_mean_free_path_along_best_axis_1e-16_ohm_m2": 17.9, "resistivity_times_mean_free_path_along_worst_axis_1e-16_ohm_m2": 41.0}, "structure": {"cell": {"a": 2.87, "c": 12.8}, "sites": [["Mn", "2g", 0, 0, 0.3338], ["Mn", "2h", "1/3", "2/3", 0.1519], ["Co", "1a", 0, 0, 0], ["Ga", "1d", "1/3", "2/3", 0.5], ["N", "2i", "2/3", "1/3", 0.2446]], "relaxed_in": "r²SCAN", "starting_structure": "a calculated one from the Open Quantum Materials Database"}, "ground_state": {"method": "r²SCAN", "program": "dft", "energy_above_hull_meV_per_atom": 148, "magnetic_order": "antiferromagnetic"}, "notes_on_the_results": {"notes": ["The plasma frequency is 2.65 eV in the ab plane and 1.68 along c, with a root mean square of 2.37. On their own k-mesh, these sums have 0.45 states per eV and atom at the Fermi level.", "The resistivity times λ is 17.9 × 10⁻¹⁶ Ω m² in the ab plane and 41.0 along c, with a harmonic mean of 22.1.", "The remaining notes are on the crystal's structure and ground state.", "In its magnetic order, a distortion shifts atoms by up to 0.08 Å, which is averaged out in the structure that is given."]}, "run_times": {"this_property": ["r²SCAN single point with band energies, 9 runs (16 atoms, 648 k-points, spin-polarised): from 80 s (bands at 88 k-points) to 4.9 min (bands at 320 k-points) on 16 vCPUs (Intel Xeon), summing to 22 min.", "BoltzTraP2, band interpolation and Boltzmann transport, 4 runs (16 atoms, 12 bands): from 4 s (88 irreducible k-points) to 11 s (1,320 irreducible k-points) on 4 vCPUs (Intel Xeon), summing to 25 s.", "Together these used 5.8 vCPU-hours."]}}